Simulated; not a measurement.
{"formula": "ZnGa2Te3Se", "space_group": "P1", "property": "Seebeck coefficient against doping and temperature", "of": {"carriers": "holes"}, "method": {"name": "Boltzmann equation at a constant relaxation time, on r²SCAN's bands with spin–orbit coupling and without rVV10", "program": "The DFT code and BoltzTraP2 26.3.1", "known_error": "In our only tests with gaps over 1 eV in r²SCAN, on three oxides and TiCoSb, whose gaps reach 2.2 eV, it fell short of all 14 measured coefficients, typically by a third."}, "notes": ["BoltzTraP2 interpolated the bands from 587 k-points that symmetry leaves distinct, and misses further points near the edges by about 1 meV.", "Each mass is that of one parabolic band with as many holes and the same conductivity or Seebeck coefficient.", "The values without an axis are for grains of all orientations side by side. In so low a symmetry the axes are the conductivity's principal ones, which are found anew at each doping and temperature.", "While one sign of carrier conducts, the coefficient depends on how the relaxation time changes with energy, and not on its length. The second set of values has scattering in proportion to the density of states, which in doped crystals missed measurements by more, nearly always falling short, and sometimes had the wrong sign.", "Doping only moves the Fermi level in the static crystal's bands, which is crude at 10²¹ per cm³. Phonon drag and polarons are left out, and whether the crystal can be so doped or so heated isn't calculated.", "The remaining notes are on the crystal's structure and ground state.", "The gap in r²SCAN+rVV10 is typically 20 to 30% too narrow, by our tests.", "With spin–orbit coupling a gap in r²SCAN+rVV10 is usually too narrow, so it needn't be nearer the real one than the gap without."], "caution": "Some of these results are doubtful; see the notes after them.", "values": {"net_doping_per_cm3": [1e+18, 1e+19, 1e+20, 1e+21], "seebeck_coefficient_microvolt_per_K": {"300 K": [398, 216, 102, 41], "600 K": [543, 350, 188, 80], "900 K": [630, 435, 253, 112]}, "seebeck_coefficient_with_scattering_by_density_of_states_microvolt_per_K": {"300 K": [311, 131, 30, 11], "600 K": [430, 238, 87, 23], "900 K": [505, 315, 141, 38]}, "seebeck_coefficient_by_axis_microvolt_per_K": {"best conducting": {"300 K": [392, 209, 91, 41], "600 K": [530, 337, 177, 80], "900 K": [618, 424, 244, 111]}, "second": {"300 K": [399, 217, 104, 40], "600 K": [545, 352, 190, 79], "900 K": [630, 436, 253, 112]}, "third": {"300 K": [437, 256, 133, 43], "600 K": [591, 396, 220, 84], "900 K": [663, 468, 278, 117]}}, "conductivity_over_relaxation_time_1e18_per_ohm_m_s": {"300 K": [0.066, 0.61, 4.5, 35], "600 K": [0.049, 0.48, 4.2, 34], "900 K": [0.041, 0.41, 3.9, 32]}, "conductivity_over_relaxation_time_by_axis_1e18_per_ohm_m_s": {"best conducting": {"300 K": [0.11, 0.96, 6.5, 44], "600 K": [0.072, 0.7, 5.9, 43], "900 K": [0.057, 0.57, 5.2, 41]}, "second": {"300 K": [0.077, 0.71, 5.3, 42], "600 K": [0.057, 0.56, 5.0, 40], "900 K": [0.049, 0.49, 4.6, 38]}, "third": {"300 K": [0.016, 0.16, 1.7, 19], "600 K": [0.018, 0.18, 1.8, 19], "900 K": [0.018, 0.18, 1.8, 17]}}, "undoped_seebeck_coefficient_microvolt_per_K": {"600 K": -411, "900 K": -289}, "undoped_seebeck_coefficient_with_scattering_by_density_of_states_microvolt_per_K": {"600 K": -832, "900 K": -573}, "undoped_seebeck_coefficient_by_axis_microvolt_per_K": {"best conducting": {"600 K": -368, "900 K": -279}, "second": {"600 K": -390, "900 K": -252}, "third": {"600 K": -588, "900 K": -392}}, "undoped_conductivity_over_relaxation_time_1e18_per_ohm_m_s": {"600 K": 2.6e-05, "900 K": 0.0027}, "undoped_conductivity_over_relaxation_time_by_axis_1e18_per_ohm_m_s": {"best conducting": {"600 K": 3.6e-05, "900 K": 0.0036}, "second": {"600 K": 3e-05, "900 K": 0.003}, "third": {"600 K": 1.2e-05, "900 K": 0.0014}}, "undoped_carriers_of_each_sign_per_cm3": {"600 K": 170000000000000.0, "900 K": 2e+16}, "fermi_level_below_the_valence_band_top_eV": {"300 K": [-0.05, 0.01, 0.12, 0.35], "600 K": [-0.18, -0.06, 0.08, 0.33], "900 K": [-0.34, -0.16, 0.03, 0.31]}, "conductivity_mass_in_electron_masses": {"300 K": [0.43, 0.46, 0.63, 0.8], "600 K": [0.58, 0.59, 0.66, 0.83], "900 K": [0.68, 0.69, 0.72, 0.88]}, "seebeck_mass_in_electron_masses": {"300 K": [0.48, 0.51, 0.79, 1.4], "600 K": [0.74, 0.76, 0.93, 1.4], "900 K": [0.97, 0.98, 1.1, 1.4]}, "highest_power_factor_over_relaxation_time_1e10_W_per_m_K2_s": {"300 K": 6.3, "600 K": 22, "900 K": 40}, "doping_at_that_power_factor_per_cm3": {"300 K": 4e+20, "600 K": 8e+20, "900 K": 8e+20}, "seebeck_coefficient_at_that_power_factor_microvolt_per_K": {"300 K": 62, "600 K": 90, "900 K": 122}, "with_a_coefficient_of_at_least_100_microvolt_per_K": {"highest_power_factor_over_relaxation_time_1e10_W_per_m_K2_s": {"300 K": 4.7, "600 K": 22}, "doping_at_that_power_factor_per_cm3": {"300 K": 1e+20, "600 K": 6e+20}, "seebeck_coefficient_at_that_power_factor_microvolt_per_K": {"300 K": 101, "600 K": 101}}, "gap_of_these_bands_eV": 1.2}, "structure": {"cell": {"a": 5.868, "b": 5.879, "c": 7.085, "alpha": 114.37, "beta": 113.48, "gamma": 90.86}, "sites": [["Zn", "1a", 0, 0, 0], ["Ga", "1a", 0.5206, 0.5226, 0.0012], ["Ga", "1a", 0.7549, 0.2819, 0.5158], ["Te", "1a", 0.1411, 0.121, 0.735], ["Te", "1a", 0.3788, 0.88, 0.2753], ["Te", "1a", 0.9136, 0.4189, 0.2733], ["Se", "1a", 0.6231, 0.6417, 0.7478]], "relaxed_in": "r²SCAN+rVV10", "starting_structure": "a calculated one from the Open Quantum Materials Database"}, "ground_state": {"method": "r²SCAN+rVV10", "program": "dft", "energy_above_hull_meV_per_atom": 12, "magnetic_order": "none"}, "notes_on_the_results": {"notes": ["The bands have a gap of 1.20 eV, against a gap of 1.41 eV without spin–orbit coupling.", "Within 0.3 eV of their top, the valence bands have maxima at Γ (one valley) and at Γ (one valley, 0.14 eV lower).", "The undoped values hang on the gap, and the coefficient above all on the assumption that electrons and holes have the same relaxation time. At 600 and 900 K they hold only for a perfect crystal, since a real one's defects can outnumber so few carriers. At 600 K the coefficient can be tens of μV/K off, since the sums count no state over 18 kT from the Fermi level. At 300 K the gap is too wide for the sums to give them.", "The highest power factor is sought among the dopings of 10¹⁷ to 10²¹ per cm³ that give the coefficient the carriers' own sign, and leave the Fermi level within 0.5 eV of the gap. At 300 and 600 K its coefficient is under 100 μV/K in size, so the carriers' own conduction of heat would leave a poor thermoelectric."]}, "run_times": {"this_property": ["r²SCAN single point (7 atoms, 4×4×4 k-mesh): 17 s on 4 vCPUs (AMD EPYC).", "r²SCAN single point (7 atoms, 240 k-points): 14 s on 16 vCPUs (AMD EPYC).", "r²SCAN single point with band energies (7 atoms, 4×4×4 k-mesh, bands at 196 k-points): 17 s on 16 vCPUs (AMD EPYC).", "r²SCAN single point with band energies (7 atoms, 4×4×4 k-mesh, bands at 29 k-points): 22 s on 4 vCPUs (AMD EPYC).", "r²SCAN+SOC single point with band energies, 3 runs (7 atoms, 4×4×4 k-mesh): from 54 s (bands at 122 k-points) to 1.9 min (bands at 299 k-points) on 16 vCPUs (Intel Xeon), summing to 4.3 min.", "BoltzTraP2, band interpolation and Boltzmann transport (7 atoms, 14 bands, 587 irreducible k-points): 19 s on 4 vCPUs (AMD EPYC).", "BoltzTraP2, band interpolation and search for valleys (7 atoms, 14 bands, 587 irreducible k-points): 14 s on 4 vCPUs (AMD EPYC).", "Together these used 83 vCPU-minutes."]}}